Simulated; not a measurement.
{"formula": "YNiRhIn", "space_group": "F-43m", "property": "magnetic ground state among collinear orders", "method": {"name": "r²SCAN", "program": "dft", "known_error": "On metals of V to Ni other than oxides and halides in our tests, it told rightly whether a magnet has a net moment or is an antiferromagnet in 82 of 96, made strong magnets' net moments 14% too large on average, and gave moments to 13 of 22 that have no magnetic order. Its competing phases and elements may have used any of our builds. Put on one zero, their energies agreed within 0.13 meV per atom in nine of ten, but about one magnetic run in fifty ended in another state."}, "notes": ["The moments are spins alone, and a site's is that within a sphere whose radius is about 0.4 of its atom's shortest bond.", "Moments that are too large can reverse the polarisation's sign, as they do in iron.", "In our tests r²SCAN made most magnetic metals' net moments too large, a few by over half. A weak moment can be several times too large, and even a large one may not be real."], "caution": "Some of these results are doubtful; see the notes after them.", "values": {"magnetic_order": "ferromagnetic", "kind_of_order_is_decided_in_this_method": false, "net_moment_μB_per_formula_unit": 0.57, "magnetisation_T": 0.094, "site_moments_μB": {"Ni": 0.41, "Rh": 0.22}, "spin_polarisation_at_fermi_level_percent": -31, "list_of_orders": [{"order": "parallel spins", "energy_meV_per_magnetic_atom": 0}, {"order": "no moments", "energy_meV_per_magnetic_atom": 1.3}]}, "structure": {"cell": {"a": 6.556}, "sites": [["Y", "4a", 0, 0, 0], ["Ni", "4c", 0.25, 0.25, 0.25], ["Rh", "4d", 0.75, 0.75, 0.75], ["In", "4b", 0.5, 0.5, 0.5]], "relaxed_in": "r²SCAN", "starting_structure": "a calculated one from the Open Quantum Materials Database"}, "ground_state": {"method": "r²SCAN", "program": "dft", "energy_above_hull_meV_per_atom": 114}, "notes_on_the_results": {"notes": ["By their coarse meshes of k-points, the list's energies can be several meV off.", "The polarisation is averaged over about 0.1 eV, and is negative since it favours the minority spin.", "The magnetic order is undecided, since the lowest states are too close to rank with confidence. One of them has no moments, and the values are for another. DFT often gives a metal weak moments that the real one lacks, so this one's may not be real.", "This is the lowest state found from nine collinear starts. The list's distances and energies, per Ni or Rh atom, are from rougher runs with fewer k-points, on the structure relaxed from parallel spins. With the two compared states relaxed and with the full k-points, the best other state lies 1.0 meV per Ni or Rh atom higher."]}}